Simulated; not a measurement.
{"formula": "Ba5Sn3", "space_group": "I4/mcm", "property": "Bader charges", "method": {"name": "r²SCAN, with Bader's analysis of the density", "program": "our DFT code", "known_error": "In our tests on over 100 crystals, our DFT code's and VASP's mean charges of an element differed by 0.01 e in the median, and by about 0.3 e at most, in perchlorates, where our DFT code's match a calculation with all the electrons."}, "notes": ["Sites are numbered by element in the order of the structure's list, and are given only where an element's atoms differ by 0.05 e or more.", "A Bader charge is not an oxidation state: in a salt it's usually smaller, and in an alloy it also counts how the atoms share the space.", "Our own script averages the atoms' charges, and gives any maximum of the density on a bond between two like atoms of a non-metal or metalloid to those atoms.", "Electrons between the atoms, as in an electride, count as an atom's unless the density has a maximum there.", "The values leave out spin–orbit coupling."], "values": {"mean_charges_e": {"Ba": 1.13, "Sn": -1.89}, "charges_of_unlike_sites_e": {"Sn1": -2.29, "Sn2": -1.69}, "mean_basin_volumes_Å3": {"Ba": 35.6, "Sn": 58.5}}, "structure": {"cell": {"a": 9.07, "c": 17.177}, "sites": [["Ba", "4c", 0, 0, 0], ["Ba", "16l", 0.1806, 0.6806, 0.1412], ["Sn", "4a", 0, 0, 0.25], ["Sn", "8h", 0.3857, 0.8857, 0]], "relaxed_in": "r²SCAN", "starting_structure": "a calculated one from the Materials Project"}, "ground_state": {"method": "r²SCAN", "program": "our DFT code", "energy_above_hull_meV_per_atom": 16, "magnetic_order": "none"}, "run_times": {"this_property": ["Our DFT code, r²SCAN single point with Bader charges (16 atoms, 147 k-points): 15 s on 16 vCPUs (AMD EPYC)."]}}